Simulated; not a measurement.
{"material": "amorphous Ta₇₇Ga₁₄Si₉ oxide", "family": "optical oxide films and glasses", "design": {"base": "Ta", "second": "Si", "second_percent": 9, "third": "Ga", "third_percent": 14, "fourth": null, "fourth_percent": 0}, "nominal_atomic_percent": {"Ga": 4.22, "O": 69.83, "Si": 2.71, "Ta": 23.23}, "method": "One cell of this glass, which learned potentials quenched from the melt and DFT then relaxed. One cell's values scatter about the glass's. Springs kept the hot anions from pairing. So fast a quench leaves more disorder than a real glass has, and the composition may really crystallise or unmix. VASP then calculated the cells in r²SCAN+rVV10 at one k-point, without spin. A cell counts as relaxed if no force is over 0.15 eV/Å. A learned potential proposes how the ions follow a strain or a field, and directions in which it slides are pinned. That can leave one cell's modulus a fifth too high. The moduli are Voigt's averages, an upper bound. Neighbours are counted within 1.32 times the cation's usual distance to its three nearest anions, and their means are over the cations. The mean bond length averages each kind of bond's median. The formation energy is from the elements' crystals and molecules, whose runs had their own cutoff and k-meshes, with no correction. The electrons' responses are plain r²SCAN's. The spectrum is of independent electrons on a finer mesh, with the empty bands raised by HSE06's shift. Tauc's line is fitted where α is 30,000 to 200,000 per cm, and no gap is given where it ends well below the cells' lowest transitions. The index is at 633 nm, from ε∞ in a finite field, with that spectrum's dispersion.", "check_against_measurements": {"summary": "Against measurements on dense films and bulk glasses of oxides and oxynitrides, this method's mean error, and its root-mean-square error in a change, were: density 1% low and 5% (45 cases); Young's modulus 18% low and 21% (29 cases); index 1% high and 3% (34 cases); dielectric constant κ 3% low and 37% (76 cases); Tauc gap 13% low and 23% (31 cases, and 1 with no value). Over amorphous materials of all sorts, they were 1% high and 2% for 50 bond lengths, and 1% high and 13% for 53 coordination numbers. No formation energy or thermal conductivity was compared.", "properties": {"density": {"bar": "met", "least_change_taken_as_resolved": "12%"}, "Young's modulus": {"bar": "missed, with an error in a change of 21% (23% among films), against a bar of 11% and 64% for predicting no change", "least_change_taken_as_resolved": "26%"}, "refractive index": {"bar": "missed, with an error in a change of 4.1% among films, against a bar of 3.5% and 19% for predicting no change", "least_change_taken_as_resolved": "7%"}, "dielectric constant κ": {"bar": "missed, with an error in a change of 37% (45% among films), against a bar of 15% and 90% for predicting no change", "least_change_taken_as_resolved": "57%"}, "Tauc gap": {"bar": "missed, with an error in a change of 23%, against a bar of 9% and 39% for predicting no change", "least_change_taken_as_resolved": "26%"}, "mean bond length": {"bar": "missed, with an error in a change of 2.7% among films, against a bar of 2% and 22% for predicting no change", "least_change_taken_as_resolved": "4%"}, "mean coordination number": {"bar": "missed, with an error in a change of 13% (15% among films), against a bar of 10% and 69% for predicting no change", "least_change_taken_as_resolved": "17%"}}}, "atoms_in_the_cell": {"Ga": 5, "O": 71, "Si": 3, "Ta": 23}, "density_g_per_cm3": 6.284, "youngs_modulus_gpa": 78.957, "mean_coordination": 5.032, "mean_bond_length_angstrom": 1.898, "formation_energy_ev_per_atom": -2.87, "bulk_modulus_gpa": 56.468, "shear_modulus_gpa": 31.16, "failures": [], "structure_from_the_learned_potential": {"cubic_cell_side_angstrom": 11.562, "positions_angstrom": {"Ga": [[8.518, 4.273, 8.273], [2.789, 4.409, 9.671], [2.563, 10.212, 0.892], [2.754, 6.994, 10.68], [11.445, 9.898, 5.881]], "O": [[7.746, 6.446, 11.353], [7.913, 9.796, 8.894], [10.189, 9.305, 7.102], [0.325, 11.542, 6.557], [9.315, 2.491, 10.671], [2.499, 1.401, 3.676], [4.926, 7.474, 1.99], [3.408, 3.045, 10.674], [7.063, 7.086, 5.129], [6.964, 0.006, 2.188], [6.303, 9.293, 3.673], [11.55, 6.51, 2.746], [6.428, 8.34, 7.541], [4.364, 10.567, 7.129], [5.867, 2.862, 2.123], [5.189, 10.029, 0.509], [10.17, 8.52, 1.529], [2.012, 10.899, 8.659], [2.104, 8.051, 3.254], [0.271, 3.608, 0.326], [8.613, 11.266, 4.153], [4.525, 6.803, 4.358], [2.484, 6.432, 0.92], [5.41, 1.149, 0.048], [2.493, 10.799, 4.993], [3.022, 5.12, 3.468], [10.107, 1.643, 5.465], [6.562, 5.418, 3.059], [5.086, 5.816, 6.812], [7.887, 0.472, 10.818], [11.373, 0.867, 11.561], [4.838, 0.18, 4.24], [2.349, 11.541, 11.252], [0.047, 7.084, 8.092], [5.814, 4.255, 11.431], [1.336, 5.745, 10.01], [7.031, 1.606, 4.353], [2.791, 7.75, 8.86], [2.41, 6.266, 6.208], [7.811, 9.545, 0.167], [11.244, 9.331, 4.199], [2.658, 3.637, 5.361], [5.212, 3.949, 4.906], [6.813, 0.508, 8.34], [0.46, 1.52, 8.917], [8.276, 5.446, 6.921], [3.287, 3.123, 1.749], [0.982, 9.447, 1.33], [9.877, 5.056, 9.29], [9.803, 7.99, 10.003], [5.146, 10.021, 9.506], [9.661, 0.203, 8.428], [2.743, 3.977, 7.919], [3.313, 10.741, 2.409], [6.73, 5.811, 8.874], [7.297, 3.125, 9.044], [3.192, 8.807, 11.216], [10.822, 6.269, 0.16], [8.469, 3.48, 3.896], [2.812, 1.458, 6.89], [5.493, 7.737, 10.718], [9.694, 4.158, 1.614], [0.587, 2.902, 6.711], [11.267, 10.199, 9.932], [0.651, 3.729, 2.918], [6.79, 10.636, 6.075], [9.738, 1.574, 2.23], [1.517, 9.174, 6.622], [4.03, 5.734, 10.153], [7.836, 7.603, 2.149], [9.439, 2.615, 7.9]], "Si": [[2.199, 2.962, 6.814], [4.756, 9.156, 10.787], [3.302, 11.51, 3.787]], "Ta": [[0.179, 8.43, 2.65], [11.267, 4.981, 1.57], [6.398, 7.397, 3.323], [6.209, 10.281, 7.875], [2.349, 3.229, 3.34], [9.735, 9.772, 8.809], [6.662, 11.097, 4.247], [10.93, 1.551, 7.254], [1.728, 7.509, 7.434], [2.631, 11.13, 6.907], [3.262, 6.824, 2.563], [6.603, 3.628, 3.62], [4.719, 2.827, 0.448], [8.982, 1.573, 3.987], [6.786, 6.619, 6.922], [8.191, 1.494, 9.218], [6.08, 5.945, 10.554], [10.961, 6.37, 9.825], [3.946, 5.339, 5.391], [8.699, 7.993, 0.493], [6.655, 11.243, 0.467], [0.897, 0.093, 10.096], [10.389, 2.328, 0.558]]}}, "structure_relaxed_by_dft": {"cubic_cell_side_angstrom": 11.483, "positions_angstrom": {"Ga": [[8.363, 4.274, 8.235], [2.759, 4.343, 9.619], [2.631, 10.152, 0.877], [2.7, 6.934, 10.62], [11.362, 9.904, 5.858]], "O": [[7.713, 6.331, 11.276], [7.871, 9.774, 8.84], [10.13, 9.267, 7.078], [0.363, 0.036, 6.572], [9.297, 2.449, 10.593], [2.432, 1.363, 3.641], [4.875, 7.35, 1.879], [3.364, 2.917, 10.539], [6.978, 7.058, 5.063], [6.953, 0.0, 2.163], [6.218, 9.229, 3.562], [11.471, 6.537, 2.754], [6.394, 8.264, 7.554], [4.333, 10.477, 7.082], [5.758, 2.768, 2.122], [5.163, 9.882, 0.554], [10.103, 8.574, 1.548], [2.006, 10.803, 8.656], [2.119, 8.058, 3.259], [0.275, 3.741, 0.249], [8.583, 11.168, 4.138], [4.475, 6.761, 4.287], [2.306, 6.388, 0.932], [5.391, 1.057, 0.01], [2.446, 10.709, 4.977], [3.009, 5.053, 3.408], [10.09, 1.629, 5.432], [6.487, 5.345, 2.996], [5.001, 5.819, 6.777], [7.885, 0.415, 10.738], [11.467, 0.972, 0.118], [4.806, 0.201, 4.265], [2.461, 0.039, 11.189], [11.476, 7.003, 8.012], [5.764, 4.153, 11.366], [1.279, 5.674, 9.957], [6.996, 1.577, 4.342], [2.756, 7.617, 8.776], [2.331, 6.225, 6.074], [7.785, 9.402, 0.13], [11.178, 9.368, 4.171], [2.65, 3.588, 5.295], [5.215, 3.925, 4.91], [6.752, 0.52, 8.242], [0.48, 1.565, 8.91], [8.221, 5.399, 6.817], [3.195, 3.064, 1.673], [1.017, 9.412, 1.273], [9.767, 4.996, 9.246], [9.745, 7.958, 9.898], [5.134, 9.987, 9.479], [9.615, 0.252, 8.357], [2.781, 4.013, 7.832], [3.346, 10.651, 2.419], [6.71, 5.696, 8.795], [7.202, 3.085, 9.048], [3.177, 8.722, 11.116], [10.585, 6.358, 0.191], [8.43, 3.456, 3.863], [2.788, 1.464, 6.877], [5.498, 7.65, 10.572], [9.627, 4.164, 1.606], [0.579, 2.973, 6.712], [11.169, 10.224, 9.961], [0.581, 3.704, 2.873], [6.761, 10.491, 6.01], [9.699, 1.561, 2.202], [1.488, 9.135, 6.62], [3.985, 5.652, 10.174], [7.834, 7.487, 2.134], [9.322, 2.636, 7.824]], "Si": [[2.193, 2.969, 6.768], [4.75, 9.054, 10.712], [3.28, 11.426, 3.792]], "Ta": [[0.202, 8.458, 2.636], [11.189, 5.035, 1.553], [6.341, 7.33, 3.25], [6.165, 10.215, 7.817], [2.286, 3.186, 3.282], [9.687, 9.725, 8.795], [6.624, 11.007, 4.199], [10.854, 1.601, 7.25], [1.677, 7.43, 7.351], [2.595, 11.055, 6.89], [3.21, 6.783, 2.535], [6.549, 3.566, 3.587], [4.663, 2.717, 0.416], [8.954, 1.559, 3.96], [6.73, 6.574, 6.857], [8.135, 1.468, 9.156], [6.054, 5.843, 10.493], [10.871, 6.299, 9.752], [3.901, 5.29, 5.344], [8.727, 7.871, 0.481], [6.646, 11.088, 0.448], [0.951, 0.144, 10.088], [10.358, 2.387, 0.572]]}}, "run_times": ["melt and quench on the learned potential PET-MAD-S 1.6 (with VASP's single points, to correct its pressure), 6 runs (99 to 103 atoms): 8,475 to 10,107 s each on 4 vCPUs (AMD EPYC).", "r²SCAN+rVV10 relaxation in VASP, 6 runs (99 to 103 atoms): 929 to 3,738 s each on 16 vCPUs (AMD EPYC).", "r²SCAN response to a field in VASP, 4 runs (99 to 103 atoms): 1,992 to 4,101 s each on 16 vCPUs (AMD EPYC).", "r²SCAN+rVV10 force constants in VASP, 4 runs (99 to 103 atoms): 974 to 1,480 s each on 16 vCPUs (AMD EPYC, Intel Xeon).", "r²SCAN+rVV10 elastic constants in VASP, 6 runs (99 to 103 atoms): 1,611 to 2,507 s each on 16 vCPUs (AMD EPYC, Intel Xeon).", "HSE06 levels in VASP, 4 runs (99 to 103 atoms): 257 to 446 s each on 16 vCPUs (AMD EPYC).", "r²SCAN optical spectrum in VASP, 4 runs (99 to 103 atoms): 613 to 1,357 s each on 16 vCPUs (AMD EPYC, Intel Xeon).", "r²SCAN response to a field in VASP (again, by damped steps, as the Born charges had missed their sum rule) (103 atoms): 5,213 s on 16 vCPUs (AMD EPYC)."]}